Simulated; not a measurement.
{"formula": "CrTaO4", "space_group": "I4_1md", "property": "infrared spectrum", "method": {"name": "r²SCAN+U (U = 1 eV on Cr), from the harmonic vibrations at Γ and the Born charges, with those charges from Berry phases, and with the electronic permittivity in HSE06", "program": "dft", "known_error": "In our tests of r²SCAN on 200 measured infrared and Raman lines of 41 crystals, half of the frequencies were within 1.6% and nine in ten within 7%, soft ones worst, but no intensity was compared with a measurement; none of those tests was on a magnet."}, "notes": ["In our tests HSE06's electronic permittivity was 5% below the measured one in MnO, and 7 to 25% below PBEsol+U's in four oxides.", "By symmetry, the optical modes are 6B1 + 2B2, seen in Raman spectra alone; 5A1 + 9E, seen in both Raman and infrared spectra; and 2A2, seen in neither.", "Only a few kinds of bond are examined in naming a mode's motion, so it may also stretch others.", "The magnetic order has less symmetry than the atoms, and the modes are averaged over its domains, so any splitting that it causes is left out.", "The lines are at their harmonic, transverse frequencies. Stability away from Γ wasn't calculated. Intensities are areas, averaged over directions and for a mole of the formula as it's written. A relative one has the largest as 100, and is null where symmetry forbids the line. Brackets give the direction of the field that is absorbed. Only the main shares of the kinetic energy are given.", "The values leave out spin–orbit coupling.", "The remaining notes are on the crystal's structure and ground state.", "In our tests on oxides, the gap in r²SCAN with a U missed measured ones by 0.5 eV on average, and was about as often too wide as too narrow.", "r²SCAN+U can choose the wrong magnetic order, or give one to a crystal that really has none."], "caution": "Some of these results are doubtful; see the notes after them.", "structure": {"cell": {"a": 6.583, "c": 6.034}, "sites": [["Cr", "4a", 0, 0, 0], ["Ta", "4a", 0, 0, 0.4897], ["O", "8b", 0, 0.1958, 0.7503], ["O", "8b", 0, 0.1982, 0.2559]], "relaxed_in": "r²SCAN+U (U = 1 eV on Cr)", "starting_structure": "a calculated one from the Materials Project"}, "values": {"infrared_active_lines": 14, "strongest_line_cm-1": 530, "its_intensity_km_per_mol": 1558, "total_intensity_km_per_mol": 7833, "highest_polar_longitudinal_frequency_cm-1": 817, "lines": [{"frequency_cm-1": 113, "symmetry": "E (⊥ c)", "relative_intensity": 16, "raman_active": true, "kinetic_energy": "Ta 49%, O 27%, Cr 24%"}, {"frequency_cm-1": 141, "symmetry": "B2", "relative_intensity": null, "raman_active": true, "kinetic_energy": "O 100%"}, {"frequency_cm-1": 146, "symmetry": "B1", "relative_intensity": null, "raman_active": true, "kinetic_energy": "Ta 83%"}, {"frequency_cm-1": 188, "symmetry": "E (⊥ c)", "relative_intensity": 48, "raman_active": true, "kinetic_energy": "Ta 57%, O 29%"}, {"frequency_cm-1": 250, "symmetry": "E (⊥ c)", "relative_intensity": 25, "raman_active": true, "kinetic_energy": "O 78%"}, {"frequency_cm-1": 290, "symmetry": "A2", "relative_intensity": null, "raman_active": false, "kinetic_energy": "O 100%"}, {"frequency_cm-1": 300, "symmetry": "B2", "relative_intensity": null, "raman_active": true, "kinetic_energy": "O 100%"}, {"frequency_cm-1": 318, "symmetry": "A1 (∥ c)", "relative_intensity": 66, "raman_active": true, "kinetic_energy": "O 48%, Ta 36%, Cr 15%"}, {"frequency_cm-1": 322, "symmetry": "E (⊥ c)", "relative_intensity": 1, "raman_active": true, "kinetic_energy": "Cr 73%, O 17%"}, {"frequency_cm-1": 339, "symmetry": "E (⊥ c)", "relative_intensity": 61, "raman_active": true, "kinetic_energy": "O 51%, Cr 45%"}, {"frequency_cm-1": 353, "symmetry": "B1", "relative_intensity": null, "raman_active": true, "kinetic_energy": "Cr 72%"}, {"frequency_cm-1": 414, "symmetry": "A1 (∥ c)", "relative_intensity": 92, "raman_active": true, "kinetic_energy": "Cr 61%, O 38%", "motion": "stretches Cr–O"}, {"frequency_cm-1": 425, "symmetry": "A2", "relative_intensity": null, "raman_active": false, "kinetic_energy": "O 100%"}, {"frequency_cm-1": 446, "symmetry": "E (⊥ c)", "relative_intensity": 28, "raman_active": true, "kinetic_energy": "O 91%", "motion": "stretches Cr–O"}, {"frequency_cm-1": 458, "symmetry": "B1", "relative_intensity": null, "raman_active": true, "kinetic_energy": "O 88%", "motion": "stretches Cr–O"}, {"frequency_cm-1": 479, "symmetry": "A1 (∥ c)", "relative_intensity": 0, "raman_active": true, "kinetic_energy": "O 94%", "motion": "stretches Cr–O"}, {"frequency_cm-1": 505, "symmetry": "E (⊥ c)", "relative_intensity": 8, "raman_active": true, "kinetic_energy": "O 99%", "motion": "stretches Ta–O"}, {"frequency_cm-1": 530, "symmetry": "E (⊥ c)", "relative_intensity": 100, "raman_active": true, "kinetic_energy": "O 93%", "motion": "stretches Ta–O"}, {"frequency_cm-1": 576, "symmetry": "B1", "relative_intensity": null, "raman_active": true, "kinetic_energy": "O 98%", "motion": "stretches Cr–O"}, {"frequency_cm-1": 630, "symmetry": "E (⊥ c)", "relative_intensity": 50, "raman_active": true, "kinetic_energy": "O 95%", "motion": "stretches Ta–O and Cr–O"}, {"frequency_cm-1": 657, "symmetry": "A1 (∥ c)", "relative_intensity": 2, "raman_active": true, "kinetic_energy": "O 100%", "motion": "stretches Ta–O"}, {"frequency_cm-1": 675, "symmetry": "B1", "relative_intensity": null, "raman_active": true, "kinetic_energy": "O 97%", "motion": "stretches Ta–O and Cr–O"}, {"frequency_cm-1": 783, "symmetry": "A1 (∥ c)", "relative_intensity": 7, "raman_active": true, "kinetic_energy": "O 98%", "motion": "stretches Ta–O and Cr–O"}, {"frequency_cm-1": 858, "symmetry": "B1", "relative_intensity": null, "raman_active": true, "kinetic_energy": "O 100%", "motion": "stretches Ta–O"}]}, "ground_state": {"method": "r²SCAN+U", "program": "dft", "energy_above_hull_meV_per_atom": 0, "magnetic_order": "antiferromagnetic"}, "notes_on_the_results": {"notes": ["The second strongest line, at 414 cm⁻¹, is 92% as strong as the strongest, so a small error could make them change places.", "The Born charges, as means over directions and each element's atoms, are 3.49 for Cr, 7.11 for Ta and −2.65 for O. A line's dipole needn't follow from the mean Born charges, since their principal values run from 2.41 to 4.05 for Cr and from −4.59 to −1.10 for O.", "The remaining notes are on the crystal's structure and ground state.", "Only estimates put some other structures of this formula higher, so one may still be lower. They rest partly on a stored DFT result in the DFT code's r²SCAN+U+rVV10, shifted by a fit to the scale of the DFT code's r²SCAN+U, and partly on a structure that a learned potential relaxed, and DFT didn't."]}, "run_times": {"this_property": ["r²SCAN+U finite-difference Γ-point phonons with their ground state (24 atoms, 63 k-points, spin-polarised): 9.2 min on 16 vCPUs (AMD EPYC).", "r²SCAN+U single point with Berry-phase polarisation, 45 runs (24 atoms, 144 k-points, spin-polarised): 22 to 98 s each on 16 vCPUs, summing to 33 min.", "HSE06 single point (24 atoms, 18 k-points, spin-polarised): 29 s on 16 vCPUs (AMD EPYC).", "HSE06 DFPT permittivity and Born charges with their ground state (24 atoms, 18 k-points, further k-points of its own for the field's response, spin-polarised): 3.4 min on 32 vCPUs (AMD EPYC).", "Together these used 13 vCPU-hours."]}}